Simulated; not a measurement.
{"formula": "Co5RuTe12", "space_group": "C2/m", "property": "relaxed structure and formation energy", "method": {"name": "r²SCAN+rVV10", "program": "dft", "known_error": "On layered crystals in our tests, it missed measured formation enthalpies by 0.08 eV per atom and volumes by 1.9% on average. Its competing phases and elements may have used any of our builds. Put on one zero, their energies agreed within 0.13 meV per atom in nine of ten, but about one magnetic run in fifty ended in another state."}, "notes": ["A learned potential took the relaxation's first steps, and DFT finished it. No distortion of lower symmetry was looked for, except any that an order of spins or orbitals brings, so the crystal may be unstable against one.", "The values with spin–orbit coupling rest on a further run, with no atom moved. All the others leave it out.", "The hull is built from a list of measured and predicted phases of these elements, in the same method. Most of those were relaxed by a learned potential and then loosely by DFT, which in a few left the potential's cell as it was.", "In our tests the cohesive energies of 22 transition metals missed by 0.4 eV per atom on average, and a compound carries its elements' errors in proportion.", "The states at the Fermi level are averaged over about 0.1 eV.", "A label such as Co1 counts that element's sites, in the structure's order.", "Our list of phases has no other structure of this formula, so none was compared."], "structure": {"cell": {"a": 6.444, "b": 11.15, "c": 11.867, "beta": 100.36}, "sites": [["Co", "2a", 0, 0, 0], ["Co", "4g", 0, 0.3323, 0], ["Co", "4h", 0, 0.1669, 0.5], ["Ru", "2d", 0, 0.5, 0.5], ["Te", "4i", 0.1162, 0, 0.3794], ["Te", "4i", 0.2958, 0, 0.8849], ["Te", "8j", 0.1322, 0.3282, 0.3793], ["Te", "8j", 0.2056, 0.1663, 0.116]], "relaxed_in": "r²SCAN+rVV10", "before_relaxation": {"source": "a calculated one from the Alexandria database", "space_group": "C2/m", "cell": {"a": 6.502, "b": 11.277, "c": 11.966, "beta": 100.61}, "sites": [["Co", "2a", 0, 0, 0], ["Co", "4g", 0, 0.3319, 0], ["Co", "4h", 0, 0.167, 0.5], ["Ru", "2d", 0, 0.5, 0.5], ["Te", "4i", 0.1147, 0, 0.3805], ["Te", "4i", 0.2957, 0, 0.8861], ["Te", "8j", 0.1315, 0.3279, 0.3802], ["Te", "8j", 0.2059, 0.1663, 0.1153]]}}, "values": {"formation_energy_eV_per_atom": -0.142, "energy_above_hull_meV_per_atom": 87, "cohesive_energy_eV_per_atom": 3.57, "band_gap_eV": 0.0, "states_at_fermi_level_per_eV_per_atom": 0.51, "unenhanced_sommerfeld_coefficient_mJ_per_K2_per_mol_of_atoms": 1.21, "density_g_per_cm3": 7.63, "volume_Å3_per_atom": 23.3, "magnetic_order": "none", "formation_energy_with_spin_orbit_eV_per_atom": -0.139, "band_gap_with_spin_orbit_eV": 0.0, "states_at_fermi_level_with_spin_orbit_per_eV_per_atom": 0.54, "dimensions_of_bonding": 2, "is_polar": false, "nearest_neighbours_Å": {"Co–Te": 2.53, "Ru–Te": 2.62}, "neighbours": {"Co1, Co2 and Co3": "6 Te at 2.53 to 2.54 Å [CoTe₆ octahedron, angles 85 to 95°]", "Ru": "6 Te at 2.62 Å [RuTe₆ octahedron, angles 86 to 94°]", "Te1 and Te3": "2 Co at 2.54 Å and 1 Ru at 2.62 Å", "Te2 and Te4": "3 Co at 2.53 to 2.54 Å"}, "shortest_distances_of_other_pairs_Å": {"Co–Co": 3.71, "Co–Ru": 3.71}, "lowest_mixture_of_other_formulas": [{"formula": "CoTe2", "space_group": "Pnnm", "share_of_atoms": 0.833, "formation_energy_eV_per_atom": -0.192, "structure_is_from": "the Materials Project"}, {"formula": "RuTe2", "space_group": "Pnnm", "share_of_atoms": 0.167, "formation_energy_eV_per_atom": -0.413, "structure_is_from": "the Materials Project"}], "energy_above_that_mixture_meV_per_atom": 87}, "notes_on_the_results": {"notes": ["Through their 6 Te, Co1 and Co2 each share edges with 6 Co. Through its 6 Te, Co3 shares edges with 3 Co and 3 Ru. Through its 6 Te, Ru shares edges with 6 Co.", "The strongest bonds, judged by their lengths, form layers, and the shortest contact between those is Te–Te at 3.71 Å.", "The formation energy is relative to ferromagnetic fcc Co (lower in r²SCAN+rVV10 than its usual form), hcp Ru and trigonal Te.", "No lower state came from starting with parallel or opposed spins."]}, "run_times": {"relaxation_and_ground_state": ["The learned potential PET-OMat, first guess at the structure, which DFT may not use (18 atoms): 10 s on 4 vCPUs (AMD EPYC).", "r²SCAN+rVV10 single point, 23 runs: from 8 s (18 atoms, 147 k-points, light settings) to 3.2 min (36 atoms, 48 k-points, spin-polarised, light settings) on 16 vCPUs, summing to 27 min.", "r²SCAN+rVV10 relaxation, 4 runs: from 25 s (18 atoms, 252 k-points, 4 steps) to 4.2 min (36 atoms, 54 k-points, spin-polarised, 8 steps) on 16 vCPUs, summing to 6.3 min.", "r²SCAN+rVV10 single point with band energies (18 atoms, 147 k-points, bands at 159 k-points): 22 s on 16 vCPUs (AMD EPYC).", "r²SCAN+rVV10 single point with density of states (18 atoms, 42 k-points, 336-point k-mesh for the density of states): 44 s on 16 vCPUs (Intel Xeon).", "r²SCAN+rVV10+SOC single point with density of states (18 atoms, 42 k-points, 336-point k-mesh for the density of states): 52 s on 16 vCPUs (AMD EPYC).", "Together these used 9.5 vCPU-hours."]}}